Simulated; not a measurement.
{"material": "amorphous SiO₂/largely crystalline HfO₂ with an oxide layer of 75% Ce and 25% Ac", "family": "dipole layers between amorphous silica and largely crystalline hafnia", "design": {"dopant": "Ac", "codopant": "Ce", "share": 75}, "added_cations_1e14_per_cm2": {"Ac": 1.81, "Ce": 5.44}, "method": "Learned potentials made this structure. NEP89 quenched the two films, and PET-MAD relaxed them, and then, with every mass set to 25 u, melted the middle of the stack at 5000 K, held it at 3200 K for 4.5 ps, cooled it to 1400 K in 9 ps and then to 100 K, and relaxed it. r²SCAN at 500 eV (PAW, Γ point, dipole correction) then relaxed it for up to 12 steps, towards 0.12 eV/Å. Atoms tagged 0 stayed where the potentials put them, and those tagged 2 moved as one body. The undoped stacks' and crystalline oxides' values were calculated beforehand in the DFT code, with the same PAW files. A threshold shift is the vacuum step of a blank, which is the same stack with a layer of HfO₂, less this stack's.", "check_against_measurements": "This method missed its check: for six elements, differences between mean shifts were 0.32 V off, where 0.25 was allowed and predicting no change gives 0.44. That supports a large change's direction, and not its size. The other quantities are unchecked. No measured shift was compared for Ac. No measured shift was compared for Ce.", "limits": "There is no silicon channel, gate metal or fixed charge, and the layer was put at the interface by hand. The potentials have no explicit long-range electrostatics. PET-MAD's energies favour large dipoles more than r²SCAN's do, so it probably exaggerates differences between layers. The slab's free faces can set its gap. The melt's height is fixed by an assumed volume for each oxide, which the added thickness mostly repeats.", "note": "This is one small glass. Its step scatters from glass to glass by 0.6 to 1.2 V, depending on the layer, so only the mean of many is a prediction. A state's shares are as the DFT code divides it among the atoms, and another division would give other shares.", "zero_of_the_shifts": "The blank only adds HfO₂ to HfO₂, which should shift nothing, yet its vacuum step lies 0.26 ± 0.05 V from that of the stack with no layer, for an unknown cause. So the zero of these shifts is unsure by about that much, and those from the blank were mostly more negative than the measured ones.", "threshold_shift_of_all_cells_V": {"mean": -0.595, "standard_error": 0.069, "cells": 121, "mean_from_the_stack_with_no_layer": -0.328}, "r2SCAN": {"vacuum_step_hafnia_less_silica_eV": -1.001, "slab_gap_eV": 1.501, "highest_filled_state_shares": {"Si": 0.0, "O": 0.95, "Hf": 0.05, "Ce": 0.0, "Ac": 0.0}, "lowest_empty_state_shares": {"Si": 0.0, "O": 0.04, "Hf": 0.0, "Ce": 0.96, "Ac": 0.0}, "threshold_shift_V": -0.479, "largest_force_left_eV_per_angstrom": 0.1, "dopants": {"Ac": {"effective_coordination_number": 6.35, "oxygen_bond_angstrom": 2.546, "share_of_its_oxygens_on_Si": 0.29, "share_of_its_oxygens_on_Hf": 0.71}, "Ce": {"effective_coordination_number": 4.93, "oxygen_bond_angstrom": 2.227, "share_of_its_oxygens_on_Si": 0.19, "share_of_its_oxygens_on_Hf": 0.81}}, "Si_O_Si_bridges": 43, "oxygens_on_one_Si": 10, "O_O_bonds": 0}, "structure_from_the_learned_potentials": {"cell_angstrom": [10.5, 10.5, 30.0], "elements": "Si O Si O O O O O O Si O O Si O O O Si O O O Si O O O Si O O O O O Si O Si Si Si Si Si Si O O O O O Si Si O O O Si O O Si O Si Si O O Si O Si O O O O Si O O O O O Si O O Hf O O O O O O O O Hf Hf O Hf O O Hf O O O O O O O O O Hf Hf Hf Hf Hf Hf Hf O Hf O O O O O Hf Hf Hf Hf O O O Hf O O O Hf O O O Hf O O O O O Hf Hf O O O O Hf O Hf O O O O O O O O O O Ce O Ac O Ce O O Ce O Ac O Ce Ce O Ce", "tags": "00101001100001000111111100000101000011100011011011010110011001000110111021122122111211212121211222121211122111121121221122221122221212211212122111111111111111111111111", "positions_angstrom": [[4.132, 8.754, 6.147], [2.688, 8.373, 5.445], [7.704, 8.888, 11.246], [7.721, 10.191, 6.508], [7.321, 8.463, 12.746], [3.812, 10.216, 6.755], [1.936, 1.716, 6.266], [4.373, 3.933, 10.942], [6.435, 9.649, 10.579], [5.612, 3.394, 6.859], [0.353, 2.418, 8.355], [10.269, 0.332, 6.862], [8.254, 7.881, 8.683], [9.592, 3.066, 10.496], [8.756, 3.938, 8.118], [3.432, 5.638, 8.565], [9.342, 2.672, 8.949], [2.657, 1.268, 11.291], [2.014, 6.636, 12.378], [5.456, 1.565, 10.2], [3.164, 7.796, 11.985], [6.886, 3.498, 10.996], [8.689, 3.747, 12.873], [1.269, 6.15, 9.902], [0.407, 1.832, 6.817], [3.043, 1.366, 8.535], [9.001, 9.326, 8.665], [4.945, 4.82, 6.436], [0.233, 7.231, 5.767], [0.219, 8.116, 11.319], [9.237, 6.753, 6.205], [1.102, 10.246, 9.956], [8.638, 3.799, 6.491], [2.546, 6.866, 9.19], [3.883, 5.871, 7.01], [1.753, 7.31, 6.293], [0.716, 6.592, 11.336], [7.611, 1.489, 14.692], [3.893, 10.016, 9.982], [9.83, 2.774, 5.99], [2.514, 5.866, 6.115], [5.71, 3.415, 8.463], [0.666, 3.162, 12.659], [3.119, 0.339, 12.575], [7.04, 8.724, 6.289], [6.966, 1.907, 13.25], [2.563, 1.088, 13.881], [8.46, 1.379, 8.471], [5.515, 3.184, 10.1], [3.42, 10.088, 18.816], [4.424, 7.41, 7.035], [0.08, 9.739, 11.193], [5.634, 8.903, 5.485], [7.128, 3.409, 12.6], [9.937, 3.864, 11.866], [9.16, 6.843, 7.828], [8.917, 5.226, 5.778], [2.583, 0.497, 9.844], [7.986, 7.589, 10.249], [3.354, 1.25, 6.966], [6.888, 8.104, 7.811], [10.176, 5.463, 11.759], [7.098, 3.296, 6.194], [4.581, 2.198, 6.455], [8.854, 0.055, 7.621], [2.673, 9.251, 12.475], [6.648, 0.31, 15.348], [1.863, 7.658, 7.912], [6.252, 4.438, 13.488], [1.17, 10.031, 17.58], [5.19, 0.115, 10.779], [8.114, 7.74, 5.542], [9.221, 1.477, 24.5], [3.308, 3.394, 19.937], [4.003, 1.833, 16.697], [6.412, 1.475, 24.551], [9.222, 4.98, 24.498], [7.216, 7.751, 15.625], [1.482, 3.226, 22.739], [3.977, 8.476, 24.502], [2.992, 4.416, 15.476], [7.865, 4.569, 20.851], [5.175, 0.306, 16.8], [0.016, 10.224, 24.127], [0.592, 4.15, 17.402], [4.073, 6.963, 20.415], [3.972, 1.482, 24.496], [5.236, 3.066, 19.664], [7.85, 1.477, 23.028], [1.177, 7.321, 18.487], [4.013, 6.725, 22.542], [9.321, 1.163, 17.49], [9.228, 8.478, 24.501], [2.494, 8.128, 20.924], [0.109, 5.01, 20.356], [3.969, 4.98, 24.502], [6.411, 4.975, 24.552], [4.007, 3.233, 22.542], [3.983, 5.73, 16.784], [5.266, 6.726, 24.127], [9.478, 3.391, 20.414], [2.601, 4.978, 23.026], [6.725, 4.486, 19.141], [9.48, 3.019, 16.795], [2.686, 8.636, 17.511], [6.732, 3.227, 22.738], [0.019, 6.726, 24.123], [7.812, 1.35, 20.89], [7.706, 6.186, 18.13], [2.058, 2.262, 18.664], [4.027, 7.223, 18.308], [9.258, 3.225, 22.544], [0.563, 1.55, 13.795], [2.371, 2.97, 16.777], [7.849, 4.977, 23.027], [1.631, 0.446, 19.477], [9.261, 10.225, 22.543], [1.163, 4.977, 24.549], [10.159, 7.968, 15.957], [9.093, 10.322, 20.337], [1.162, 1.475, 24.555], [6.418, 8.478, 24.553], [6.736, 10.226, 22.735], [5.262, 3.227, 24.125], [2.457, 7.03, 16.193], [2.88, 1.494, 20.869], [6.737, 6.728, 22.741], [5.269, 10.225, 24.126], [1.485, 10.227, 22.739], [4.012, 10.223, 22.544], [10.403, 1.527, 20.172], [9.262, 6.728, 22.541], [8.531, 3.488, 18.571], [2.604, 8.478, 23.027], [2.598, 1.477, 23.028], [8.723, 9.261, 18.548], [0.725, 2.244, 15.708], [1.488, 6.728, 22.733], [2.912, 5.154, 20.838], [0.012, 3.225, 24.128], [5.783, 4.702, 17.207], [7.854, 8.477, 23.028], [1.169, 8.475, 24.55], [5.347, 8.522, 20.469], [8.964, 9.921, 11.139], [4.756, 0.166, 12.397], [9.154, 0.917, 14.558], [8.077, 8.597, 20.903], [6.177, 10.244, 18.372], [3.307, 7.64, 10.371], [9.226, 4.949, 15.815], [7.706, 2.787, 15.68], [9.553, 9.845, 16.636], [5.776, 5.996, 19.95], [3.923, 4.808, 13.118], [0.4, 9.455, 20.262], [0.434, 6.169, 16.677], [4.472, 7.278, 12.74], [0.44, 0.064, 12.519], [6.929, 7.938, 19.054], [5.111, 6.282, 15.148], [5.28, 0.461, 20.478], [3.224, 4.405, 18.123], [7.162, 5.449, 15.734], [5.843, 8.405, 14.326], [4.191, 9.25, 16.128], [0.467, 7.104, 20.496]]}, "structure_after_r2SCAN": {"cell_angstrom": [10.5, 10.5, 30.0], "elements": "Si O Si O O O O O O Si O O Si O O O Si O O O Si O O O Si O O O O O Si O Si Si Si Si Si Si O O O O O Si Si O O O Si O O Si O Si Si O O Si O Si O O O O Si O O O O O Si O O Hf O O O O O O O O Hf Hf O Hf O O Hf O O O O O O O O O Hf Hf Hf Hf Hf Hf Hf O Hf O O O O O Hf Hf Hf Hf O O O Hf O O O Hf O O O Hf O O O O O Hf Hf O O O O Hf O Hf O O O O O O O O O O Ce O Ac O Ce O O Ce O Ac O Ce Ce O Ce", "tags": "00101001100001000111111100000101000011100011011011010110011001000110111021122122111211212121211222121211122111121121221122221122221212211212122111111111111111111111111", "positions_angstrom": [[4.132, 8.754, 6.147], [2.688, 8.373, 5.445], [7.774, 8.835, 11.24], [7.721, 10.191, 6.508], [7.48, 8.38, 12.745], [3.812, 10.216, 6.755], [1.936, 1.716, 6.266], [4.412, 3.758, 10.894], [6.471, 9.534, 10.582], [5.612, 3.394, 6.859], [0.353, 2.418, 8.355], [10.269, 0.332, 6.862], [8.254, 7.881, 8.683], [9.632, 3.062, 10.487], [8.756, 3.938, 8.118], [3.432, 5.638, 8.565], [9.342, 2.672, 8.949], [2.687, 1.203, 11.257], [2.066, 6.623, 12.372], [5.583, 1.449, 10.051], [3.23, 7.765, 11.975], [6.954, 3.371, 10.935], [8.736, 3.682, 12.846], [1.294, 6.111, 9.905], [0.407, 1.832, 6.817], [3.043, 1.366, 8.535], [9.001, 9.326, 8.665], [4.945, 4.82, 6.436], [0.233, 7.231, 5.767], [0.245, 8.078, 11.29], [9.237, 6.753, 6.205], [1.14, 10.189, 9.907], [8.638, 3.799, 6.491], [2.546, 6.866, 9.19], [3.883, 5.871, 7.01], [1.753, 7.31, 6.293], [0.758, 6.567, 11.342], [7.663, 1.293, 14.614], [3.938, 9.977, 9.922], [9.83, 2.774, 5.99], [2.514, 5.866, 6.115], [5.71, 3.415, 8.463], [0.746, 3.166, 12.616], [3.219, 0.298, 12.529], [7.04, 8.724, 6.289], [7.113, 1.718, 13.132], [2.654, 1.06, 13.817], [8.46, 1.379, 8.471], [5.576, 3.071, 10.058], [3.835, 9.972, 18.349], [4.424, 7.41, 7.035], [0.116, 9.689, 11.135], [5.634, 8.903, 5.485], [7.206, 3.237, 12.531], [9.988, 3.852, 11.856], [9.16, 6.843, 7.828], [8.917, 5.226, 5.778], [2.618, 0.445, 9.812], [8.042, 7.543, 10.24], [3.354, 1.25, 6.966], [6.888, 8.104, 7.811], [10.207, 5.456, 11.795], [7.098, 3.296, 6.194], [4.581, 2.198, 6.455], [8.854, 0.055, 7.621], [2.78, 9.213, 12.5], [6.72, 0.078, 15.19], [1.863, 7.658, 7.912], [6.301, 4.209, 13.436], [1.46, 9.786, 17.365], [5.255, 0.047, 10.706], [8.114, 7.74, 5.542], [9.628, 1.254, 24.21], [3.641, 3.155, 19.689], [4.27, 1.686, 16.42], [6.82, 1.252, 24.26], [9.629, 4.756, 24.208], [7.333, 7.528, 15.619], [1.89, 3.003, 22.448], [4.385, 8.252, 24.211], [3.09, 4.233, 15.299], [8.241, 4.357, 20.578], [5.242, 0.044, 16.751], [0.424, 10.001, 23.837], [0.772, 3.892, 17.169], [4.463, 6.734, 20.153], [4.38, 1.259, 24.206], [5.562, 2.835, 19.372], [8.257, 1.253, 22.737], [1.385, 7.05, 18.209], [4.421, 6.502, 22.251], [9.545, 0.852, 17.402], [9.635, 8.254, 24.211], [2.863, 7.919, 20.598], [0.488, 4.74, 20.085], [4.377, 4.756, 24.212], [6.818, 4.752, 24.261], [4.414, 3.01, 22.251], [4.184, 5.485, 16.582], [5.674, 6.503, 23.837], [9.84, 3.131, 20.147], [3.008, 4.754, 22.735], [7.068, 4.235, 18.898], [9.649, 2.701, 16.57], [2.901, 8.336, 17.252], [7.14, 3.003, 22.448], [0.426, 6.503, 23.832], [8.231, 1.152, 20.599], [8.099, 5.864, 17.829], [2.335, 2.027, 18.444], [4.244, 6.971, 18.062], [9.666, 3.002, 22.254], [0.664, 1.493, 13.662], [2.59, 2.719, 16.567], [8.256, 4.753, 22.737], [2.009, 0.218, 19.261], [9.668, 10.002, 22.253], [1.57, 4.754, 24.258], [10.398, 7.707, 15.659], [9.461, 10.088, 20.0], [1.569, 1.252, 24.264], [6.826, 8.254, 24.262], [7.143, 10.002, 22.445], [5.669, 3.003, 23.835], [2.662, 6.808, 15.942], [3.29, 1.23, 20.586], [7.144, 6.504, 22.45], [5.676, 10.001, 23.835], [1.893, 10.004, 22.449], [4.419, 10.0, 22.254], [10.809, 1.274, 19.938], [9.669, 6.504, 22.251], [8.821, 3.198, 18.352], [3.012, 8.254, 22.737], [3.006, 1.254, 22.738], [9.133, 8.881, 18.262], [0.902, 1.92, 15.615], [1.896, 6.505, 22.443], [3.29, 4.93, 20.568], [0.42, 3.002, 23.837], [6.01, 4.558, 17.023], [8.261, 8.253, 22.738], [1.576, 8.252, 24.26], [5.707, 8.295, 20.131], [9.005, 9.902, 11.111], [4.84, 0.176, 12.313], [9.268, 0.867, 14.516], [8.425, 8.402, 20.603], [6.586, 9.97, 18.092], [3.304, 7.652, 10.355], [9.428, 4.617, 15.554], [7.739, 2.574, 15.636], [9.888, 9.618, 16.386], [6.152, 5.791, 19.645], [3.981, 4.731, 13.006], [0.75, 9.208, 19.988], [0.608, 5.878, 16.401], [4.572, 7.231, 12.646], [0.512, -0.029, 12.472], [7.305, 7.696, 18.702], [5.291, 6.091, 14.961], [5.742, 0.246, 20.235], [3.461, 4.149, 17.903], [7.358, 5.19, 15.498], [5.961, 8.223, 14.287], [4.378, 9.002, 15.856], [0.823, 6.859, 20.245]]}, "run_times": ["melt and quench of 2 cells with the learned potential PET-MAD, 64 runs (167 atoms): 2,176 to 5,663 s each on 4 vCPUs (AMD EPYC, Intel Xeon).", "r²SCAN relaxation, 126 runs (167 atoms): 623 to 8,731 s each on 16 vCPUs (AMD EPYC, Intel Xeon).", "HSE06 single point, 4 runs (167 atoms): 1,169 to 1,828 s each on 16 vCPUs (AMD EPYC, Intel Xeon).", "r²SCAN relaxation, with no result as it passed its time limit: 21,604 s on 16 vCPUs (Intel Xeon)."]}